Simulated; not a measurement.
{"formula": "LaRhPt", "space_group": "P-6m2", "property": "relaxed structure and formation energy", "method": {"name": "r²SCAN", "program": "our DFT code", "known_error": "On alloys and other crystals with few anions or none in our tests, it missed measured formation enthalpies by 0.05 eV per atom and volumes by 1.5% on average. Its competing phases and elements may have used any of our builds. Put on one zero, their energies agreed within 0.13 meV per atom in nine of ten, but about one magnetic run in fifty ended in another state."}, "notes": ["A learned potential took the relaxation's first steps, and DFT finished it. No distortion of lower symmetry was looked for, except any that an order of spins or orbitals brings, so the crystal may be unstable against one.", "The values with spin–orbit coupling rest on a further run, with no atom moved. All the others leave it out. In our tests on six compounds, our DFT code and VASP differed by 0.01 eV per atom on average in the coupling's effect on the formation energy.", "The hull is built from a list of measured and predicted phases of these elements, in the same method. Most of those were relaxed by a learned potential and then loosely by DFT, which in a few left the potential's cell as it was.", "In our tests the cohesive energies of 22 transition metals missed by 0.4 eV per atom on average, and a compound carries its elements' errors in proportion.", "The states at the Fermi level are averaged over about 0.1 eV.", "The formation energy is relative to double hcp La, fcc Rh and fcc Pt."], "values": {"formation_energy_eV_per_atom": -0.913, "energy_above_hull_meV_per_atom": 62, "cohesive_energy_eV_per_atom": 5.93, "band_gap_eV": 0.0, "states_at_fermi_level_per_eV_per_atom": 0.16, "unenhanced_sommerfeld_coefficient_mJ_per_K2_per_mol_of_atoms": 0.37, "density_g_per_cm3": 10.85, "volume_Å3_per_atom": 22.29, "magnetic_order": "none", "formation_energy_with_spin_orbit_eV_per_atom": -0.896, "band_gap_with_spin_orbit_eV": 0.0, "states_at_fermi_level_with_spin_orbit_per_eV_per_atom": 0.14, "dimensions_of_bonding": 3, "is_polar": false, "nearest_neighbours_Å": {"Rh–Pt": 2.52, "La–Rh": 3.23}, "neighbours": {"La": "6 Rh at 3.23 Å and 6 Pt at 3.23 Å", "Rh": "3 Pt at 2.52 Å and 6 La at 3.23 Å", "Pt": "3 Rh at 2.52 Å and 6 La at 3.23 Å"}, "lowest_mixture_of_other_formulas": [{"formula": "La2Rh3Pt", "space_group": "R-3m", "share_of_atoms": 0.667, "formation_energy_eV_per_atom": -0.866, "structure_is_from": "Alexandria"}, {"formula": "La7Pt16", "space_group": "I-42m", "share_of_atoms": 0.256, "formation_energy_eV_per_atom": -1.148, "structure_is_by_analogy": true}, {"formula": "La3Pt4", "space_group": "R-3", "share_of_atoms": 0.078, "formation_energy_eV_per_atom": -1.23, "structure_is_from": "the Materials Project"}], "energy_above_that_mixture_meV_per_atom": 54}, "structure": {"cell": {"a": 4.368, "c": 4.047}, "sites": [["La", "1a", 0, 0, 0], ["Rh", "1d", "1/3", "2/3", 0.5], ["Pt", "1f", "2/3", "1/3", 0.5]], "relaxed_in": "r²SCAN", "before_relaxation": {"source": "a calculated one from the Alexandria database", "space_group": "P-6m2", "cell": {"a": 4.403, "c": 4.024}, "sites": [["La", "1a", 0, 0, 0], ["Rh", "1d", "1/3", "2/3", 0.5], ["Pt", "1f", "2/3", "1/3", 0.5]]}}, "notes_on_the_results": {"notes": ["The crystal lies 62 meV per atom above another structure of this formula, one built by analogy with a form of CeRhPt, in space group Imma. That structure has a formation energy of −0.974 eV per atom and 19.3 Å³ per atom, and is listed with 6 atoms in its primitive cell. On its own mesh of k-points, that structure's gap is zero in r²SCAN.", "No lower state came from starting with parallel spins.", "It has no gap, as the valence and conduction bands overlap, by at least 0.52 eV.", "With spin–orbit coupling it has no gap, as the valence and conduction bands overlap by at least 0.42 eV. Without it there is none, as they overlap by at least 0.52 eV. The two overlaps come from different k-points, so a change in them needn't all be the coupling's."]}, "run_times": {"relaxation_and_ground_state": ["The learned potential PET-MAD, first guess at the structure, which DFT may not use (3 atoms): 18 s on 4 vCPUs (Intel Xeon).", "Our DFT code, r²SCAN single point, 4 runs (3 atoms): from 4 s (576 k-points, light settings) to 7 s (576 k-points, spin-polarised, light settings) on 4 vCPUs (Intel Xeon), summing to 22 s.", "Our DFT code, r²SCAN relaxation (3 atoms, 9×9×9 k-mesh, 4 steps): 8 s on 4 vCPUs (Intel Xeon).", "Our DFT code, r²SCAN relaxation (3 atoms, 3,825 k-points, 4 steps): 8 s on 16 vCPUs (Intel Xeon).", "Our DFT code, r²SCAN single point with band energies, 4 runs (3 atoms, 810 k-points): from 10 s (bands at 255 k-points) to 21 s (bands at 754 k-points) on 4 vCPUs (Intel Xeon), summing to 56 s.", "Our DFT code, r²SCAN single point with density of states (3 atoms, 2,366 k-points): 12 s on 4 vCPUs (Intel Xeon).", "Our DFT code, r²SCAN+SOC single point with density of states (3 atoms, 2,366 k-points): 12 s on 16 vCPUs (Intel Xeon).", "Our DFT code, r²SCAN+SOC single point with band energies (3 atoms, 2,366 k-points, bands at 10 k-points): 10 s on 16 vCPUs (Intel Xeon).", "Together these used 16 vCPU-minutes."]}}